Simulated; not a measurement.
{"formula": "C10H10N4", "space_group": "P-1", "property": "relaxed structure and formation energy", "method": {"name": "r²SCAN+rVV10", "program": "dft", "known_error": "On molecular and organic crystals with hydrogen in our tests, none with a Hubbard U, it put 14 formation energies 0.1 eV per atom below their measured enthalpies, and made volumes 5% too small, on average. Its competing phases and elements may have used any of our builds. Put on one zero, their energies agreed within 0.13 meV per atom in nine of ten, but about one magnetic run in fifty ended in another state."}, "notes": ["The hull is built from a list of measured and predicted phases of these elements, in the same method. Most of those were relaxed by a learned potential and then loosely by DFT, which in a few left the potential's cell as it was.", "The formation energy leaves out zero-point energy, which matters with so much hydrogen.", "The cohesive energy is relative to free atoms, and not to free molecules.", "An organic compound can lie far above the hull and still keep, since its bonds change only over high barriers.", "A label such as C1 counts that element's sites, in the structure's order.", "The formation energy is relative to graphite, H₂ molecules and N₂ molecules.", "Our list of phases has no other structure of this formula, so none was compared.", "In a crystal of molecules, the gap in r²SCAN+rVV10 was typically 35 to 45% narrower than by G₀W₀ in our tests."], "values": {"formation_energy_eV_per_atom": 0.002, "energy_above_hull_meV_per_atom": 209, "cohesive_energy_eV_per_atom": 4.98, "band_gap_eV": 2.52, "gap_is_direct": false, "least_direct_gap_eV": 2.61, "density_g_per_cm3": 1.45, "volume_Å3_per_atom": 8.86, "magnetic_order": "none", "dimensions_of_bonding": 0, "is_polar": false, "nearest_neighbours_Å": {"C–H": 1.09, "C–N": 1.33}, "neighbours": {"C1 and C4": "1 H at 1.09 Å, 1 N at 1.33 Å and 1 C at 1.40 Å (N–C–C 122 to 123°)", "C2 and C3": "1 N at 1.34 Å and 2 C at 1.40 to 1.49 Å", "C5": "3 H at 1.09 Å and 1 C at 1.49 Å", "H1, H2, H3, H4 and H5": "1 C at 1.09 Å", "N1 and N2": "2 C at 1.33 to 1.34 Å (117 to 118° apart)"}, "lowest_mixture_of_other_formulas": [{"formula": "NH3", "space_group": "P2_13", "share_of_atoms": 0.5, "formation_energy_eV_per_atom": -0.365, "structure_is_from": "the Materials Project"}, {"formula": "C", "share_of_atoms": 0.396}, {"formula": "C3H6N6", "space_group": "P2_1/c", "share_of_atoms": 0.104, "formation_energy_eV_per_atom": -0.23}], "energy_above_that_mixture_meV_per_atom": 209}, "measured": ["Measured at 298 K: a = 3.958 Å, b = 5.948 Å, c = 10.107 Å, α = 102.83°, β = 92.10° and γ = 91.27° (Acta Crystallographica E, 2004; COD 2203306). The relaxed volume is 8.3% smaller. In the measured cell, the relaxed fractional coordinates put every atom but H within 0.09 Å of its measured place, and every H within 0.27 Å. A measured place of H is often rough, above all where it was found with X-rays, which hardly see H and put it too near the atom that it is bonded to.", "Measured: volume 9.65 Å³/atom (298 K, diffraction)."], "structure": {"cell": {"a": 3.783, "b": 5.845, "c": 9.887, "alpha": 102.71, "beta": 90.64, "gamma": 94.36}, "sites": [["C", "2i", -0.0094, 0.4216, 0.3035], ["C", "2i", 0.0574, 0.4563, 0.5603], ["C", "2i", 0.2507, 0.2906, 0.7816], ["C", "2i", 0.3035, 0.1714, 0.6452], ["C", "2i", 0.3586, 0.1965, 0.9028], ["H", "2i", 0.1116, 0.2552, 0.284], ["H", "2i", 0.1507, 0.2125, 0.9793], ["H", "2i", 0.4194, 0.0131, 0.871], ["H", "2i", 0.4286, 0.0061, 0.6241], ["H", "2i", 0.4065, 0.6999, 0.0444], ["N", "2i", 0.1056, 0.4976, 0.8057], ["N", "2i", 0.2112, 0.2533, 0.5361]], "relaxed_in": "r²SCAN+rVV10", "before_relaxation": {"source": "a measured one from the Crystallography Open Database", "space_group": "P-1", "cell": {"a": 3.958, "b": 5.948, "c": 10.107, "alpha": 102.83, "beta": 92.1, "gamma": 91.27}, "sites": [["C", "2i", 0.001, 0.43, 0.3092], ["C", "2i", 0.0557, 0.456, 0.5593], ["C", "2i", 0.2451, 0.2928, 0.777], ["C", "2i", 0.3052, 0.1773, 0.6451], ["C", "2i", 0.3514, 0.1959, 0.8969], ["H", "2i", 0.1084, 0.2898, 0.2963], ["H", "2i", 0.1825, 0.2263, 0.9639], ["H", "2i", 0.3764, 0.0324, 0.8679], ["H", "2i", 0.4115, 0.0368, 0.6322], ["H", "2i", 0.4368, 0.7328, 0.0644], ["N", "2i", 0.0911, 0.4927, 0.7993], ["N", "2i", 0.2157, 0.2575, 0.5373]]}}, "notes_on_the_results": {"notes": ["DFT reaches this structure both by itself and after a learned potential has taken the relaxation's first steps. No distortion of lower symmetry was looked for, except any that an order of spins or orbitals brings, so the crystal may be unstable against one.", "Its volume ends 8% smaller than in the measured structure from which it began. The calculation leaves out thermal and zero-point expansion.", "The strongest bonds, judged by their lengths, form separate C₁₀H₁₀N₄ groups, and the shortest contact between those is H–H at 2.23 Å. Between atoms other than H it is N–N at 3.19 Å.", "No moments survive from a start with parallel spins.", "The band gap is indirect, from the zone-boundary point k = (0, 0, 0.5) to the zone-boundary point k = (0, 0.5, −0.5). The least direct gap lies at the zone-boundary point k = (0, 0, 0.5). Here k is in the reciprocal axes of the conventional cell."]}, "run_times": {"relaxation_and_ground_state": ["The learned potential PET-MAD, first guess at the structure, which DFT may not use (24 atoms): 17 s on 4 vCPUs (AMD EPYC).", "r²SCAN+rVV10 single point, 2 runs (24 atoms, 40 k-points, spin-polarised): 6 to 7 s each on 16 vCPUs (AMD EPYC).", "r²SCAN+rVV10 relaxation, 5 runs (24 atoms): from 7 s (48 k-points, 2 steps) to 16 s (40 k-points, 16 steps) on 16 vCPUs (AMD EPYC), summing to 60 s.", "r²SCAN+rVV10 single point with band energies, 3 runs (24 atoms, 48 k-points): from 5 s (bands at 180 k-points) to 6 s (bands at 15 k-points) on 16 vCPUs (AMD EPYC), summing to 16 s.", "Together these used 25 vCPU-minutes."]}}